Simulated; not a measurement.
{"formula": "Ga5As3Se3", "space_group": "Pmm2", "property": "point defect", "of": {"defect": "interstitial H"}, "method": {"name": "r²SCAN+rVV10 supercell at one k-point, searched from several starting structures in PBEsol, corrected for its size, and set against HSE06's band edges", "program": "VASP 6.6.1, with our DFT code for the band edges and the permittivity, and pydefect 0.10.1 for the correction", "known_error": "Hydrogen's levels were 0.07 eV from measured ones on average in eight semiconductors; formation energies were 0.5 eV off for Schottky and Frenkel pairs, nearly all in halides, and a like calculation of neutral oxygen vacancies was 0.8 eV off."}, "notes": ["Charges from +1 to −1 were calculated, in a supercell of 55 atoms whose images lie 9.7 Å apart. There, at one mean-value k-point, away from Γ, VASP relaxed 13 defect structures with PBEsol, and then, with r²SCAN+rVV10, the best at each charge that the defect held. A relaxation stops, often at its first step in the second functional, once it is predicted to gain under 4 meV more in the first or 8 meV in the second, and that gain is counted. One that runs out of steps may have up to 50 meV left. The size correction (after Kumagai and Oba) uses a static permittivity of 11.1 to 12.8 by axis.", "H₂ is taken as no richer than at 1000 K and 1 bar, and all else is at 0 K.", "Only its likeliest places were calculated, so a lower one may have been missed. Only the nearest neighbours are listed, so longer bonds may be left out."], "caution": "The crystal's structure or ground state is in some doubt; see the notes after the results.", "values": {"host_band_gap_eV": 1.47, "stable_charges": [1, -1], "transition_levels": [{"charges": "+1/-1", "above_valence_band_eV": 1.33, "below_conduction_band_eV": 0.14}], "formation_energy_with_fermi_level_at_valence_band_top_eV": {"+1": 0.22, "-1": 2.88}, "formation_energy_with_fermi_level_in_mid_gap_eV": 0.96, "growth_for_these_energies": {"favours_the_defect": "most", "chemical_potentials_from_elements_at_0_K_eV": {"H": -0.71}, "in_equilibrium_with": ["H₂ gas at 1000 K and 1 bar"]}}, "structure": {"cell": {"a": 3.932, "b": 11.768, "c": 5.62}, "sites": [["Ga", "1a", 0, 0, 0], ["Ga", "2g", 0, 0.3419, 0.0079], ["Ga", "2h", 0.5, 0.1695, 0.5033], ["As", "1c", 0.5, 0, 0.2541], ["As", "2g", 0, 0.1718, 0.7573], ["Se", "1b", 0, 0.5, 0.7553], ["Se", "2h", 0.5, 0.3454, 0.2768]], "relaxed_in": "r²SCAN+rVV10", "starting_structure": "a calculated one, made by putting other elements into a structure from the Materials Project or the Crystallography Open Database and relaxing it with the learned potential PET-OMat"}, "ground_state": {"method": "r²SCAN+rVV10", "program": "our DFT code", "energy_above_hull_meV_per_atom": 7, "magnetic_order": "none"}, "notes_on_the_results": {"notes": ["Aligned by the mean electrostatic potential, HSE06's valence-band top lies 0.28 eV below r²SCAN+rVV10's, and its conduction-band bottom 0.26 eV above r²SCAN+rVV10's, whose gap is 0.93 eV with the supercell's settings. Unless it is said below, a deep level stays put while those edges move, so its depth changes by that edge's shift.", "The level (+1/−1) takes more than one electron at once (negative U), and there the charge 0 lies 0.13 eV higher by a hydrogen-like estimate.", "At a charge of +1, it has 1 Se at 1.58 Å. At a charge of −1, it has 1 Ga at 1.63 Å.", "The remaining notes are on the crystal's structure and ground state.", "At its size, the gap in r²SCAN+rVV10 is typically 20 to 40% too narrow, by our tests, and can be under half the real one."]}, "run_times": {"this_property": ["Our DFT code, r²SCAN single point, 2 runs (11 atoms): 19 s (32 k-points) and 36 s (140 k-points) on 4 vCPUs (AMD EPYC).", "Our DFT code, r²SCAN single point with band energies (11 atoms, 100 k-points, bands at 118 k-points): 21 s on 16 vCPUs (AMD EPYC).", "Our DFT code, r²SCAN single point with band energies (11 atoms, 100 k-points, bands at 26 k-points): 25 s on 4 vCPUs (AMD EPYC).", "Our DFT code, HSE06 single point with band energies (11 atoms, 64 k-points, bands at 1 k-point): 3.2 min on 16 vCPUs (Intel Xeon).", "Our DFT code, r²SCAN single point with band energies (11 atoms, 72 k-points, bands at 4 k-points): 24 s on 4 vCPUs (Intel Xeon).", "Our DFT code, r²SCAN DFPT Γ-point phonons, permittivity and Born charges with their ground state (11 atoms, 100 k-points, further k-points of its own for the field's response): 3.0 min on 16 vCPUs (Intel Xeon).", "pydefect, finite-size charge corrections, 20 runs: 2 to 4 s each on 4 vCPUs, summing to 45 s.", "Its runs, timed or not, include those on the perfect crystal, and any on an element, but not those behind its hull of competing phases."]}}